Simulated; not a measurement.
{"formula": "Ba3Cu2Zn2Sb4", "space_group": "P-3m1", "property": "optical response and colour of a metal", "method": {"name": "r²SCAN+rVV10", "program": "dft", "known_error": "In our tests on 21 metals, its reflectance near 633 nm missed the measured one by 4 percentage points in the median, but by 19 to 28 in copper, TiN and AuAl₂, and in an earlier test by 38 in VN."}, "notes": ["The spectrum is that of independent particles, without local fields or spin–orbit coupling. The free electrons' damping isn't calculated, but taken as 0.1 eV. The transitions between bands are smeared by 0.1 eV, and their lifetimes, which would smooth peaks and dips, are left out.", "A reflectance is a flat surface's at normal incidence, and the colour is that of its mirror reflection in daylight. They and ε are means over polarisations. The film is free-standing and has that mean ε, and the sunlight is AM1.5G. The sphere is far smaller than the wavelength, and a value for a range is a mean over photon energy. The dip is the lowest clear local minimum from 390 to 750 nm, and its place is only rough."], "caution": "Some of these results are doubtful; see the notes after them.", "values": {"unscreened_plasma_energy_of_free_electrons_eV": null, "polarisation_of_plasmon_and_onset": "none, as they are those of the mean ε", "lowest_plasmon_eV": null, "interband_onset_eV": null, "reflectance_percent": {"450 nm": 39, "550 nm": 43, "633 nm": 48, "650 nm": 48}, "permittivity_at_633_nm": {"ε1": 13, "ε2": 19}, "dip_in_reflectance": {"wavelength_nm": 460, "reflectance_percent": 39}, "interband_ε2": {"0.5 eV": 0.32, "0.75 eV": 0.31, "1 eV": 0.39, "1.25 eV": 1.3, "1.5 eV": 5.8, "2 eV": 18, "3 eV": 13, "5 eV": 8.9}, "colour_CIELAB": {"L*": 72, "a*": 3, "b*": 4, "C*": 5}, "sunlight_absorbed_by_an_opaque_piece_percent": 59, "daylight_through_a_10_nm_film_percent": 29, "width_of_hyperbolic_range_eV": 0.0, "absorption_of_a_small_sphere_in_water_um2_per_um3": {"400 to 700 nm": 12, "700 to 1350 nm": 1.0}, "mean_interband_ε2_from_800_to_2500_nm": 1.4}, "structure": {"cell": {"a": 4.566, "c": 17.454}, "sites": [["Ba", "1a", 0, 0, 0], ["Ba", "2c", 0, 0, 0.2725], ["Cu", "2d", "1/3", "2/3", 0.1371], ["Zn", "2d", "1/3", "2/3", 0.5608], ["Sb", "2d", "1/3", "2/3", 0.4011], ["Sb", "2d", "1/3", "2/3", 0.8639]], "relaxed_in": "r²SCAN+rVV10", "starting_structure": "a calculated one from the Alexandria database"}, "ground_state": {"method": "r²SCAN+rVV10", "program": "dft", "energy_above_hull_meV_per_atom": 28, "magnetic_order": "none"}, "notes_on_the_results": {"notes": ["In this method it is a semimetal, whose few free carriers depend on how the Fermi level is smeared. Their plasma energy comes out about 0.9 eV (1.0 across c and 0.2 along c), which is too rough to count as a value, and the plasmon gets none either.", "Up to 8 eV, the mean ε₂ of the transitions between bands has a local peak of 19 at 2.0 eV. It is already over 1 at 0.3 eV, the lowest energy that is looked at, so no onset is given. But it falls under 1 higher up. Counting only energies below 5 eV, it stays there longest from 0.39 eV, and that stretch ends at 1.22 eV.", "The absorption of a small sphere of it in water has no strong, clear peak between 0.5 and 5 eV, but rises to 63 μm² per μm³ by 5 eV. The sphere's plasmon needs ε₁ near −3.5 and a small ε₂.", "From 3.98 eV to 4.90 eV, ε₁ is negative for one polarisation and positive for another. But to count as hyperbolic it has to be larger in size than ε₂ in both, and no such range is 0.05 eV wide. Within that stretch it comes nearest at 4.68 eV, where ε is −2.6 + 8.7i across c and 3.3 + 9.9i along c.", "The remaining notes are on the crystal's structure and ground state.", "The ground state's bands, in r²SCAN+rVV10, touch or overlap only slightly, and that functional can close a real gap."]}, "run_times": {"this_property": ["r²SCAN+rVV10 single point with independent-particle optics (11 atoms, 225 k-points, 177 bands, k·p interpolation between the k-points): 1.9 min on 4 vCPUs (AMD EPYC)."]}}